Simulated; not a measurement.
{"formula": "RbNb4Br11", "space_group": "Pmma", "property": "surface energy and band edges", "of": {"face": "(1 0 1)", "terminations": ["Br, with half a plane of Br at 0.28 Å, RbBr2 (out of RbNbBr2) at 0.43 Å, Br at 0.54 Å, Br at 0.93 Å and Nb at 1.88 Å beneath it as cut", "2 Br, with Nb (out of RbNbBr2) at 0.93 Å, half a plane of Br at 1.11 Å and Br at 1.69 Å beneath it as cut"]}, "method": {"name": "r²SCAN+rVV10 on a slab", "program": "dft"}, "notes": ["The cut isn't flat, but goes round some atoms.", "The cut breaks 6.8 Rb–Br (3.59 to 4.07 Å) and 2.3 Nb–Br (2.73 to 2.79 Å) bonds per nm², for the two new faces together.", "The slab's two sides differ, so its energy and stress are their means, and any pair of numbers is in the order of the terminations.", "The slab is bare and stoichiometric. A learned potential (PET-OMat) chose its cut and starting positions, from which r²SCAN+rVV10 relaxed it, with its middle held."], "caution": "Some of these results are doubtful; see the notes after them.", "values": {"mean_surface_energy_J_per_m2": null, "ionisation_energy_eV": null, "electron_affinity_eV": null}, "structure": {"cell": {"a": 16.929, "b": 7.262, "c": 6.933}, "sites": [["Rb", "2e", 0.25, 0, 0.499], ["Nb", "4g", 0, 0.2925, 0], ["Nb", "4j", 0.1392, 0.5, 0.1193], ["Br", "2f", 0.25, 0.5, 0.4174], ["Br", "4i", 0.0848, 0, 0.8563], ["Br", "4j", 0.0862, 0.5, 0.7732], ["Br", "4k", 0.25, 0.2616, 0.9802], ["Br", "8l", 0.0796, 0.2431, 0.3237]], "relaxed_in": "r²SCAN+rVV10", "starting_structure": "a calculated one from the Materials Project", "slab": {"atoms": 64, "thickness_A": 12.8, "surface_cell": {"a": 7.26, "b": 18.29, "gamma": 90.0}}}, "ground_state": {"method": "r²SCAN+rVV10", "program": "dft", "energy_above_hull_meV_per_atom": 3, "magnetic_order": "none"}, "notes_on_the_results": {"notes": ["More than 3.5 Å below the face, neighbouring atoms move 0.6 Å against each other as the slab relaxes, so it may no longer be a piece of this crystal. So its figures are unreliable, and none is given as a value.", "The remaining notes are on the crystal's structure and ground state.", "In r²SCAN+rVV10, a gap as narrow as this crystal's is often half the real one, or less."], "on_the_method": {"known_error": "None applies, since it gives no value."}}, "run_times": {"this_property": ["The learned potential PET-OMat, first guess at the structure, which DFT may not use (32 atoms): 7 s on 4 vCPUs (Intel Xeon).", "The learned potential PET-OMat, screening and relaxations of candidate slabs, 4 runs: from 7 s (at most 128 atoms) to 7.5 min (at most 128 atoms, 13 faces) on 16 vCPUs, summing to 17 min.", "r²SCAN+rVV10 relaxation in a fixed cell, 4 runs (cell with vacuum): from 54 s (96 atoms, 8 k-points, 5 steps) to 2.7 min (192 atoms, 2 k-points, 6 steps) on 16 vCPUs, summing to 6.4 min.", "r²SCAN+rVV10 relaxation in a fixed cell (288 atoms, 2 k-points, cell with vacuum, 7 steps): 7.9 min on 32 vCPUs (Intel Xeon).", "r²SCAN+rVV10 single point, 12 runs: from 20 s (64 atoms, 3 k-points, cell with vacuum) to 6.2 min (96 atoms, 24 k-points, cell with vacuum) on 16 vCPUs, summing to 20 min.", "r²SCAN+rVV10 single point (288 atoms, 4 k-points, cell with vacuum): 3.6 min on 32 vCPUs (AMD EPYC).", "r²SCAN+rVV10 single point with band energies, 3 runs: from 10 s (32 atoms, 24 k-points, bands at 1 k-point) to 2.0 min (96 atoms, 8 k-points, bands at 14 k-points, cell with vacuum) on 16 vCPUs, summing to 2.5 min.", "r²SCAN+rVV10 single point with band energies (288 atoms, 4 k-points, bands at 9 k-points, cell with vacuum): 14 min on 32 vCPUs (AMD EPYC).", "HSE06 single point with band energies (32 atoms, 12 k-points, bands at 2 k-points): 25 s on 32 vCPUs (AMD EPYC).", "HSE06 single point (64 atoms, 3 k-points, cell with vacuum): 2.7 min on 16 vCPUs (Intel Xeon).", "Together these used 27 vCPU-hours.", "These runs were for 4 cuts of its faces together."]}}